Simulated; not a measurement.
{"formula": "Li4Y3PuSe8", "space_group": "R-3m", "property": "magnetic ground state among collinear orders", "method": {"name": "r²SCAN", "program": "dft", "known_error": "On compounds of Ce, Yb and the actinides in our tests, it told rightly whether a magnet has a net moment or is an antiferromagnet in 29 of 41, and gave moments to 30 of 43 that have no magnetic order."}, "notes": ["The moments are spins alone, and a site's is that within a sphere whose radius is about 0.4 of its atom's shortest bond.", "The values with spin–orbit coupling rest on a further run, with no atom moved and the spins started along c. All the others leave it out. A small change in an actinide's spin doesn't show that the coupling matters little.", "A partly filled 5f shell has several states in r²SCAN, and a calculation can end in one that is up to 0.1 eV per atom above the lowest, with another gap and another ranking of the magnetic orders.", "The moments on plutonium are the spins alone, without the orbital moment, which opposes the spin and is usually as large or larger. The real moments on plutonium, and their order, may be quite different, or they may vanish. With five 5f electrons plutonium's real moment is about 1 μB at most, and with six it is zero, so a larger spin here doesn't mean a larger real moment.", "r²SCAN puts the filled 5f levels of plutonium too high and the empty ones too low, so the real gap may be much wider than r²SCAN's.", "With spin–orbit coupling a gap in r²SCAN is usually too narrow, so it needn't be nearer the real one than the gap without."], "caution": "Some of these results are doubtful; see the notes after them.", "values": {"magnetic_order": "antiferromagnetic", "kind_of_order_is_decided_in_this_method": false, "net_moment_μB_per_formula_unit": 0.0, "site_moments_μB": {"Pu": [4.8, -4.8]}, "with_spin_orbit": {"sizes_of_spin_moments_μB": {"Pu": 4.62}}, "without_it_on_the_same_k_points": {"sizes_of_spin_moments_μB": {"Pu": 4.8}}, "list_of_orders_from_another_structure_or_filling": [{"order": "the ground state's order (spins opposed in all of the Pu–Pu pairs at 8.02 Å)", "energy_meV_per_magnetic_atom": -1.4}, {"order": "parallel spins", "energy_meV_per_magnetic_atom": 0}, {"order": "spins opposed in 1/3 of the Pu–Pu pairs at 8.02 Å", "energy_meV_per_magnetic_atom": 0.5}]}, "structure": {"cell": {"a": 8.185, "c": 19.455}, "sites": [["Li", "3a", 0, 0, 0], ["Li", "9e", 0.5, 0, 0], ["Y", "9d", 0.5, 0, 0.5], ["Pu", "3b", 0, 0, 0.5], ["Se", "6c", 0, 0, 0.2505], ["Se", "18h", 0.1641, 0.8359, 0.0824]], "relaxed_in": "r²SCAN", "starting_structure": "a calculated one from the Alexandria database"}, "ground_state": {"method": "r²SCAN", "program": "dft", "energy_above_hull_meV_per_atom": 1}, "notes_on_the_results": {"notes": ["By their coarse meshes of k-points, the list's energies can be several meV off.", "The runs in the list of orders had another structure, spin state or filling of the orbitals than the ground state, so their energies don't measure the coupling of its spins.", "The magnetic order is undecided, since the lowest states are too close to rank with confidence. One of them has a net moment of 5.0 μB per formula unit, and the values are for another. Spins are opposed in all of the Pu–Pu pairs at 8.02 Å and in none at 8.19 Å. The spins form alternating (001) layers, 6.5 Å apart. With its spins parallel, the net moment is 5.00 μB per formula unit, which counts the spin outside the spheres too. The spins lie 8.0 Å or more apart and hardly couple, so they would be paramagnetic at all but the lowest temperatures.", "This is the lowest state found from nine collinear starts. The list's distances and energies, per Pu, are from rougher runs with fewer k-points, on one structure close to the final one. With the two compared states relaxed and with the full k-points, this state lies 0.5 meV per Pu below parallel spins. In the rougher runs, an opposed order at +0.5 meV per Pu has a gap in r²SCAN that is 0.12 eV wider than parallel spins'.", "Parallel spins gain 242 meV per Pu on leaving the crystal's symmetry, under which the electrons share a degenerate level's orbitals equally. That comes from filling some of those orbitals rather than others, together with the distortion, and mostly from the filling if the atoms hardly move. The comparison of the orders allows for it.", "Spin–orbit coupling, which the search of orders leaves out, splits an f shell's levels by itself, so the real crystal may gain nothing by distorting.", "A distortion to a lower symmetry strains the crystal by up to 0.2%, which is averaged out in the structure that is given.", "The ground state's band edges weren't searched for again with spin–orbit coupling, so its gap with that may be too wide."]}}